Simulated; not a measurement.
{"formula": "LuNi4Cd", "space_group": "F-43m", "property": "plasma frequency and Fermi velocity", "method": {"name": "r²SCAN", "program": "The DFT code and BoltzTraP2 26.3.1", "known_error": "In our tests on 28 metals, its plasma frequencies missed the measured ones by 13% in the median and were mostly too high, most of all in the magnets Fe and FeSn, at 1.7 and 2.6 times the measured."}, "notes": ["BoltzTraP2 interpolated the bands from 220 irreducible k-points. The sums over the Fermi surface are at 300 K, without spin–orbit coupling. The plasma frequency is Drude's, unscreened. All electrons are taken to have one mean free path λ, which isn't calculated. Correlations that make electrons heavier are left out."], "caution": "The crystal's structure or ground state is in some doubt; see the notes after the results.", "structure": {"cell": {"a": 6.901}, "sites": [["Lu", "4a", 0, 0, 0], ["Ni", "16e", 0.6242, 0.6242, 0.6242], ["Cd", "4c", 0.25, 0.25, 0.25]], "relaxed_in": "r²SCAN", "starting_structure": "a calculated one from the Materials Project"}, "values": {"plasma_frequency_eV": 3.82, "rms_fermi_velocity_1e5_m_per_s": 3.42, "resistivity_times_mean_free_path_1e-16_ohm_m2": 12.0}, "ground_state": {"method": "r²SCAN", "program": "dft", "energy_above_hull_meV_per_atom": 0, "magnetic_order": "none", "kind_of_order_is_decided_in_this_method": false}, "notes_on_the_results": {"notes": ["On their own k-mesh, these sums have 0.65 states per eV and atom at the Fermi level.", "The remaining notes are on the crystal's structure and ground state.", "A rougher run with a net moment of 1 μB held in the primitive cell lay 6.2 meV per atom lower, so a state with moments probably lies lower."]}, "run_times": {"this_property": ["r²SCAN single point with band energies, 5 runs (6 atoms, 8×8×8 k-mesh): from 14 s (bands at 45 k-points) to 37 s (bands at 320 k-points) on 4 vCPUs (AMD EPYC), summing to 2.0 min.", "BoltzTraP2, band interpolation and Boltzmann transport, 3 runs (6 atoms, 6 bands): from 4 s (220 irreducible k-points) to 6 s (104 irreducible k-points) on 4 vCPUs (AMD EPYC), summing to 15 s.", "Together these used 8.9 vCPU-minutes."]}}